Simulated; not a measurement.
{"material": "amorphous C₆₄H₃₆ at 1.997 g/cm³", "family": "covalent amorphous films", "design": {"base": "C", "second": "H", "second_percent": 36, "third": null, "third_percent": 0, "fourth": null, "fourth_percent": 0, "packing": 76}, "nominal_atomic_percent": {"C": 64.0, "H": 36.0}, "method": "One cell of this glass, which learned potentials quenched from the melt and DFT then relaxed. One cell's values scatter about the glass's. Springs hindered gas molecules from forming while it was hot, and where there is Si they also hinder any O from bonding to C or H. The density is an input. So fast a quench leaves far more dangling bonds than a real film has, and the composition may really crystallise or unmix. VASP then calculated the cells in r²SCAN+rVV10 at one k-point, without spin. A cell counts as relaxed if no force is over 0.15 eV/Å. A learned potential proposes how the ions follow a strain or a field, and directions in which it slides are pinned. That can leave one cell's modulus a fifth too high. The moduli are Voigt's averages, an upper bound. Neighbours are counted within 0.4 Å of the sum of their covalent radii but not across four-membered rings, and their means are over the atoms other than hydrogen. The mean bond length averages each kind of bond's median, and leaves out bonds to hydrogen. The formation energy is from the elements' crystals and molecules, whose runs had their own cutoff and k-meshes, with no correction. The electrons' responses are plain r²SCAN's. The spectrum is of independent electrons on a finer mesh, with the empty bands raised by HSE06's shift. The index is at 633 nm, from ε∞ in a finite field, with that spectrum's dispersion. A defect's absorption can pull a cell's index below √ε∞.", "check_against_measurements": {"summary": "Against measurements on deposited films, at their measured densities, this method's mean error, and its root-mean-square error in a change, were: Young's modulus 15% high and 31% (9 cases, and 4 with no value); index 31% high and 76% (10 cases, and 7 with no value); dielectric constant κ 4% low and 23% (13 cases, and 1 with no value). Over amorphous materials of all sorts, they were 1% high and 2% for 50 bond lengths, and 1% high and 13% for 53 coordination numbers. The index did no better than predicting no change. No formation energy or thermal conductivity was compared.", "properties": {"Young's modulus": {"bar": "missed, with an error in a change of 31%, against a bar of 22% and 143% for predicting no change", "least_change_taken_as_resolved": "37%"}, "dielectric constant κ": {"bar": "missed, with an error in a change of 23%, against a bar of 15% and 40% for predicting no change", "least_change_taken_as_resolved": "27%"}, "mean bond length": {"bar": "missed, with an error in a change of 2.7% among films, against a bar of 2% and 22% for predicting no change", "least_change_taken_as_resolved": "4%"}, "mean coordination number": {"bar": "missed, with an error in a change of 13% (15% among films), against a bar of 10% and 69% for predicting no change", "least_change_taken_as_resolved": "17%"}}, "failed": {"refractive index": "an error in a change of 76%, against a bar of 3.5% and 18% for predicting no change"}}, "atoms_in_the_cell": {"C": 86, "H": 48}, "density_g_per_cm3": 1.997, "youngs_modulus_gpa": 143.351, "mean_coordination": 3.256, "mean_bond_length_angstrom": 1.447, "formation_energy_ev_per_atom": 0.223, "pressure_gpa": 8.601, "bulk_modulus_gpa": 118.585, "shear_modulus_gpa": 55.197, "hse06_gap_between_levels_at_gamma_ev": 0.902, "failures": ["It gave no response to a field. Its Born charges missed their sum rule by over 0.1 e an atom, as a stalled run's can, and it is left out."], "structure_from_the_learned_potential": {"cubic_cell_side_angstrom": 9.652, "positions_angstrom": {"C": [[9.431, 4.031, 6.41], [1.865, 5.191, 5.726], [4.883, 4.886, 0.233], [7.087, 4.592, 8.619], [5.813, 9.307, 7.024], [8.94, 5.19, 7.054], [0.127, 6.772, 5.25], [7.404, 2.741, 7.025], [0.28, 4.383, 3.251], [0.679, 8.052, 3.276], [1.178, 1.7, 2.831], [9.34, 7.599, 4.254], [8.898, 6.411, 6.314], [0.826, 2.503, 1.768], [7.416, 8.847, 3.304], [0.326, 8.007, 1.961], [8.133, 2.878, 2.812], [4.933, 0.671, 7.401], [9.385, 3.492, 2.11], [0.47, 2.051, 4.144], [8.201, 0.718, 8.637], [3.385, 2.421, 6.83], [4.696, 2.531, 4.24], [1.614, 2.338, 0.462], [1.537, 6.43, 5.271], [8.786, 2.773, 6.667], [5.987, 0.491, 4.748], [1.866, 8.958, 7.642], [5.18, 5.161, 2.644], [0.742, 8.886, 0.806], [4.414, 1.553, 6.433], [3.882, 7.412, 5.285], [6.282, 0.264, 1.019], [1.884, 3.246, 8.833], [3.371, 1.303, 1.888], [2.961, 2.451, 8.146], [1.001, 3.48, 4.294], [5.219, 9.585, 0.104], [0.477, 9.283, 8.013], [8.646, 1.925, 3.858], [1.985, 8.362, 3.891], [6.311, 5.036, 0.082], [7.399, 9.085, 0.904], [8.124, 8.993, 9.265], [4.631, 0.827, 8.762], [2.626, 8.575, 8.869], [7.801, 8.419, 2.044], [9.596, 8.519, 9.199], [2.478, 7.378, 4.772], [0.763, 1.229, 5.406], [4.768, 8.308, 0.254], [8.336, 5.178, 8.361], [7.134, 2.238, 1.932], [2.402, 4.69, 8.983], [9.487, 1.555, 6.553], [3.689, 6.528, 8.372], [0.078, 7.098, 8.807], [8.063, 8.217, 4.375], [3.67, 1.745, 9.121], [6.524, 0.293, 3.47], [8.857, 6.155, 9.265], [6.624, 3.529, 7.806], [2.392, 0.95, 2.842], [2.001, 5.318, 0.622], [3.92, 5.076, 8.726], [2.989, 1.835, 0.723], [2.891, 4.893, 1.754], [2.154, 8.729, 0.466], [7.436, 8.238, 5.618], [2.749, 9.48, 3.567], [8.701, 7.319, 1.765], [4.855, 7.763, 1.623], [4.354, 4.876, 1.495], [6.369, 9.211, 5.786], [7.819, 7.286, 6.546], [9.27, 0.604, 7.59], [4.521, 5.482, 3.798], [5.542, 5.519, 5.944], [6.516, 5.566, 2.43], [0.894, 4.144, 5.606], [8.266, 6.33, 0.907], [6.457, 1.102, 2.212], [4.988, 6.393, 4.825], [3.849, 7.742, 8.925], [7.035, 5.623, 1.166], [5.015, 1.54, 5.095]], "H": [[6.907, 1.867, 6.638], [0.916, 5.19, 2.915], [2.871, 6.545, 7.666], [6.514, 5.121, 5.663], [5.633, 6.055, 6.883], [0.971, 5.091, 0.851], [4.284, 8.388, 5.058], [1.918, 8.163, 6.891], [7.205, 7.072, 7.403], [1.868, 5.187, 8.175], [2.046, 6.403, 0.536], [7.226, 1.035, 8.318], [3.87, 7.372, 6.367], [3.809, 9.406, 3.752], [2.881, 3.031, 6.103], [4.048, 7.074, 1.817], [9.074, 4.081, 1.253], [1.818, 1.315, 5.664], [0.976, 3.304, 8.238], [4.249, 4.553, 7.839], [5.808, 6.989, 4.43], [0.607, 0.17, 5.197], [4.352, 0.894, 2.01], [7.65, 3.725, 3.309], [2.7, 5.61, 2.551], [6.084, 8.596, 7.779], [2.055, 3.442, 4.013], [8.521, 1.449, 9.391], [7.115, 5.956, 3.245], [3.523, 5.12, 3.944], [2.912, 4.926, 5.785], [5.14, 2.64, 3.271], [8.043, 1.971, 4.751], [5.781, 7.265, 1.857], [2.364, 0.153, 7.168], [4.899, 4.659, 6.109], [3.974, 3.265, 4.534], [7.066, 2.593, 0.909], [0.454, 0.241, 1.122], [1.116, 1.505, 9.59], [2.78, 8.465, 1.293], [8.577, 0.917, 3.476], [0.692, 6.884, 7.954], [9.086, 4.861, 3.738], [5.61, 3.192, 7.951], [4.783, 8.587, 2.325], [7.583, 8.347, 8.586], [2.602, 3.92, 2.16]]}}, "structure_relaxed_by_dft": {"cubic_cell_side_angstrom": 9.652, "positions_angstrom": {"C": [[9.393, 4.024, 6.379], [1.86, 5.201, 5.717], [4.892, 4.857, 0.283], [7.119, 4.52, 8.693], [5.787, 9.298, 7.008], [8.95, 5.183, 7.098], [0.129, 6.797, 5.285], [7.383, 2.712, 7.039], [0.283, 4.382, 3.25], [0.661, 8.08, 3.279], [1.178, 1.695, 2.813], [9.335, 7.621, 4.264], [8.902, 6.425, 6.336], [0.821, 2.502, 1.756], [7.416, 8.852, 3.304], [0.307, 8.07, 1.944], [8.136, 2.864, 2.811], [4.902, 0.675, 7.377], [9.38, 3.492, 2.106], [0.49, 2.045, 4.133], [8.171, 0.667, 8.584], [3.374, 2.448, 6.821], [4.706, 2.557, 4.226], [1.612, 2.347, 0.454], [1.534, 6.441, 5.287], [8.776, 2.746, 6.656], [5.976, 0.499, 4.74], [1.849, 8.898, 7.596], [5.198, 5.173, 2.696], [0.723, 8.941, 0.772], [4.388, 1.562, 6.416], [3.889, 7.476, 5.289], [6.286, 0.262, 0.983], [1.883, 3.276, 8.849], [3.406, 1.355, 1.891], [2.953, 2.478, 8.14], [1.007, 3.482, 4.291], [5.201, 9.594, 0.077], [0.457, 9.247, 7.967], [8.658, 1.91, 3.853], [1.978, 8.35, 3.887], [6.34, 4.979, 0.123], [7.378, 9.078, 0.859], [8.101, 8.932, 9.212], [4.62, 0.836, 8.738], [2.614, 8.572, 8.838], [7.809, 8.463, 2.047], [9.584, 8.51, 9.188], [2.473, 7.403, 4.777], [0.802, 1.243, 5.405], [4.744, 8.32, 0.264], [8.382, 5.139, 8.414], [7.157, 2.196, 1.923], [2.42, 4.714, 9.02], [9.481, 1.543, 6.528], [3.732, 6.518, 8.369], [0.125, 7.064, 8.87], [8.059, 8.216, 4.373], [3.668, 1.77, 9.111], [6.505, 0.296, 3.478], [8.88, 6.123, 9.307], [6.628, 3.497, 7.834], [2.404, 0.934, 2.813], [2.023, 5.328, 0.671], [3.938, 5.069, 8.769], [3.003, 1.86, 0.721], [2.904, 4.883, 1.8], [2.138, 8.776, 0.429], [7.418, 8.228, 5.613], [2.762, 9.448, 3.482], [8.696, 7.354, 1.747], [4.835, 7.775, 1.634], [4.373, 4.867, 1.544], [6.366, 9.212, 5.789], [7.793, 7.263, 6.533], [9.247, 0.559, 7.532], [4.532, 5.531, 3.827], [5.489, 5.506, 5.995], [6.544, 5.574, 2.472], [0.869, 4.152, 5.606], [8.268, 6.332, 0.919], [6.445, 1.089, 2.218], [4.981, 6.424, 4.89], [3.834, 7.74, 8.93], [7.047, 5.624, 1.201], [4.999, 1.554, 5.08]], "H": [[6.861, 1.879, 6.595], [0.926, 5.182, 2.904], [2.968, 6.512, 7.595], [6.456, 5.094, 5.7], [5.59, 6.012, 6.953], [0.989, 5.102, 0.896], [4.275, 8.438, 4.979], [1.866, 8.052, 6.899], [7.164, 7.04, 7.381], [1.892, 5.224, 8.212], [2.082, 6.415, 0.595], [7.19, 0.975, 8.264], [3.883, 7.54, 6.374], [3.831, 9.318, 3.552], [2.881, 3.065, 6.09], [3.962, 7.172, 1.863], [9.068, 4.078, 1.243], [1.847, 1.385, 5.679], [0.966, 3.354, 8.268], [4.262, 4.512, 7.895], [5.825, 7.007, 4.53], [0.693, 0.173, 5.215], [4.403, 0.981, 2.023], [7.629, 3.706, 3.304], [2.696, 5.595, 2.595], [6.036, 8.586, 7.774], [2.072, 3.453, 4.035], [8.488, 1.404, 9.339], [7.138, 5.974, 3.289], [3.521, 5.192, 3.954], [2.904, 4.907, 5.745], [5.19, 2.693, 3.276], [8.048, 1.95, 4.742], [5.714, 7.189, 1.819], [2.357, 0.054, 7.065], [4.826, 4.648, 6.132], [3.957, 3.284, 4.487], [7.124, 2.533, 0.887], [0.438, 0.304, 1.075], [1.125, 1.51, 9.569], [2.767, 8.563, 1.273], [8.597, 0.898, 3.472], [0.795, 6.812, 8.064], [9.088, 4.872, 3.735], [5.593, 3.209, 7.95], [4.88, 8.591, 2.349], [7.594, 8.274, 8.518], [2.617, 3.901, 2.188]]}}, "run_times": ["melt and quenches on learned NEPs in LAMMPS, and an anneal on PET-MAD-S 1.6, 6 runs (133 to 134 atoms): 9,859 to 14,069 s each on 4 vCPUs (AMD EPYC).", "r²SCAN+rVV10 relaxation in VASP, 5 runs (133 to 134 atoms): 375 to 841 s each on 16 vCPUs (AMD EPYC, Intel Xeon).", "r²SCAN response to a field in VASP, with no result, 2 runs: 50 to 346 s each on 16 vCPUs (AMD EPYC, Intel Xeon).", "r²SCAN+rVV10 elastic constants in VASP, 5 runs (133 to 134 atoms): 751 to 1,592 s each on 16 vCPUs (AMD EPYC, Intel Xeon).", "HSE06 levels in VASP, 3 runs (133 to 134 atoms): 65 to 921 s each on 16 vCPUs (AMD EPYC, Intel Xeon).", "r²SCAN optical spectrum in VASP, 3 runs (133 to 134 atoms): 309 to 435 s each on 16 vCPUs (AMD EPYC).", "r²SCAN response to a field in VASP (134 atoms): 2,471 s on 16 vCPUs (AMD EPYC).", "a step, with no result: 3,736 s on 16 vCPUs (Intel Xeon)."]}